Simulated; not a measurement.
{"formula": "Sc4RhIr3", "space_group": "I4/mmm", "property": "electric field gradients and quadrupole couplings", "method": {"name": "r²SCAN", "program": "dft", "known_error": "In our tests on 74 crystals, 83 quadrupole couplings of various elements lay typically 10% from the measured ones, and within 25% four times in five, though small ones can be far off."}, "notes": ["Spin–orbit coupling is left out, which can move the gradients at and beside Ir. In our tests it moved some heavy elements' by next to nothing, and Bi's in Bi₂Se₃ by over half."], "caution": "Some of these results are doubtful; see the notes after them.", "values": {"sites": null}, "structure": {"cell": {"a": 4.54, "c": 12.854}, "sites": [["Sc", "8g", 0, 0.5, 0.1246], ["Rh", "2a", 0, 0, 0], ["Ir", "2b", 0, 0, 0.5], ["Ir", "4e", 0, 0, 0.2498]], "relaxed_in": "r²SCAN", "starting_structure": "a calculated one from the Alexandria database"}, "ground_state": {"method": "r²SCAN", "program": "dft", "energy_above_hull_meV_per_atom": 2, "magnetic_order": "none"}, "notes_on_the_results": {"notes": ["The gradients are for atoms at rest. Vzz is the tensor's principal value of largest size, in 10²¹ V/m², and η its asymmetry. C_Q is the size of eQVzz/h, for ¹⁹¹Ir, which has spin 3/2 and Q = +816 mb (Stone, IAEA, INDC(NDS)-0833, 2021). A site's number counts its element's sites in the structure's order. None is given as a value, since a gradient at Ir didn't settle.", "The gradient at Ir1 didn't settle, since its Vzz of about +0.52 changes by 0.21 on a coarser mesh of k-points.", "The gradient at Ir2 didn't settle, since its Vzz of about −0.58 changes by 0.27 on a coarser mesh of k-points.", "Vzz at other sites: Sc +0.42 (with η = 0.92, so of unsure sign), Rh +0.59.", "At another element's site that isn't called unsure, a coarser mesh of k-points may change the gradient by up to a quarter, or by 0.04 × 10²¹ V/m² where it is small."]}, "run_times": {"this_property": ["r²SCAN single point with electric field gradients (8 atoms, 3,087 k-points, 800 eV cutoff): 37 s on 16 vCPUs (AMD EPYC).", "r²SCAN single point with electric field gradients (8 atoms, 1,600 k-points, 800 eV cutoff): 69 s on 4 vCPUs (AMD EPYC).", "Together these used 14 vCPU-minutes."]}}